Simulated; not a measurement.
{"formula": "Ac2CuO4", "space_group": "I4/mmm", "property": "relaxed structure and formation energy", "method": {"name": "r²SCAN", "program": "dft", "known_error": "On oxides and halides in our tests, it missed measured formation enthalpies by 0.07 eV per atom and volumes by 1% on average."}, "notes": ["A learned potential took the relaxation's first steps, and DFT finished it. No distortion of lower symmetry was looked for, except any that an order of spins or orbitals brings, so the crystal may be unstable against one.", "The values with spin–orbit coupling rest on a further run, with no atom moved and the spins started along c. All the others leave it out.", "The hull is built from a list of measured and predicted phases of these elements, in the same method. Most of those were relaxed by a learned potential and then loosely by DFT, which in a few left the potential's cell as it was.", "In our tests the cohesive energies of 22 transition metals missed by 0.4 eV per atom on average, and a compound carries its elements' errors in proportion.", "A label such as O1 counts that element's sites, in the structure's order.", "The formation energy is relative to fcc Cu, fcc Ac and O₂ molecules.", "Actinium has no stable isotope, so this crystal is radioactive.", "Its gap is called direct or indirect in the zone of the magnetic cell, which is twice as large as the crystal's primitive cell and folds its bands.", "r²SCAN can choose the wrong magnetic order, or give one to a crystal that really has none."], "caution": "Some of these results are doubtful; see the notes after them.", "values": {"formation_energy_eV_per_atom": -2.829, "energy_above_hull_meV_per_atom": 0, "cohesive_energy_eV_per_atom": 6.02, "band_gap_eV": 0.83, "gap_is_direct": false, "least_direct_gap_eV": 0.94, "density_g_per_cm3": 9.46, "volume_Å3_per_atom": 14.58, "magnetic_order": "antiferromagnetic", "kind_of_order_is_decided_in_this_method": true, "net_moment_μB_per_formula_unit": 0.0, "formation_energy_with_spin_orbit_eV_per_atom": -2.824, "band_gap_with_spin_orbit_eV": 0.82, "dimensions_of_bonding": 3, "is_polar": false, "nearest_neighbours_Å": {"Cu–O": 1.92, "Ac–O": 2.49}, "neighbours": {"Cu": "6 O (4 at 1.92 and 2 at 2.52 Å)", "Ac": "9 O (1 at 2.49, 4 at 2.71 and 4 at 2.78 Å)", "O1": "2 Cu at 1.92 Å (180° apart) and 4 Ac at 2.71 Å", "O2": "5 Ac (1 at 2.49 and 4 at 2.78 Å) and 1 Cu at 2.52 Å"}, "shortest_distances_of_other_pairs_Å": {"Cu–Ac": 3.32, "Ac–Ac": 3.82, "Cu–Cu": 3.84}, "lowest_mixture_of_other_formulas": [{"formula": "Ac4CuO7", "space_group": "C2/m", "share_of_atoms": 0.686, "formation_energy_eV_per_atom": -3.15, "structure_is_from": "Alexandria"}, {"formula": "AcCuO3", "space_group": "Pm-3m", "share_of_atoms": 0.286, "formation_energy_eV_per_atom": -2.277, "structure_is_from": "the Materials Project"}, {"formula": "Cu", "share_of_atoms": 0.029}], "energy_above_that_mixture_meV_per_atom": -18}, "structure": {"cell": {"a": 3.84, "c": 13.84}, "sites": [["Cu", "2a", 0, 0, 0], ["Ac", "4e", 0, 0, 0.362], ["O", "4c", 0, 0.5, 0], ["O", "4e", 0, 0, 0.1819]], "relaxed_in": "r²SCAN", "before_relaxation": {"source": "a calculated one from the Alexandria database", "space_group": "I4/mmm", "cell": {"a": 3.867, "c": 13.859}, "sites": [["Cu", "2a", 0, 0, 0], ["Ac", "4e", 0, 0, 0.3619], ["O", "4c", 0, 0.5, 0], ["O", "4e", 0, 0, 0.1828]]}}, "notes_on_the_results": {"notes": ["Through its 6 O, Cu shares faces with 8 Ac, and corners with 4 Cu (Cu–O–Cu 180°) and 2 Ac. Through its 9 O, Ac shares faces with 4 Cu and 5 Ac, edges with 4 Ac, and corners with 1 Cu and 8 Ac.", "Another structure of this formula, one built by analogy with a form of La₂CuO₄, in space group I4/mmm too but with its atoms arranged differently, lies 36 meV per atom above the crystal.", "The relaxed crystal is itself among the listed phases, one from our own calculations.", "Without a U, the gap in r²SCAN of a compound with moments on an open d shell can be several times too narrow."]}, "run_times": {"relaxation_and_ground_state": ["The learned potential PET-MAD, first guess at the structure, which DFT may not use (7 atoms): 11 s on 4 vCPUs (AMD EPYC).", "r²SCAN single point, 9 runs: from 9 s (7 atoms, 243 k-points, light settings) to 71 s (14 atoms, 144 k-points, spin-polarised, light settings) on 4 vCPUs (Intel Xeon), summing to 4.3 min.", "r²SCAN single point, 2 runs (14 atoms, spin-polarised): 26 s (144 k-points, light settings) and 27 s (200 k-points) on 16 vCPUs (Intel Xeon).", "r²SCAN relaxation, 2 runs (7 atoms, 400 k-points): 67 s (6 steps) and 1.9 min (9 steps) on 4 vCPUs (Intel Xeon).", "r²SCAN relaxation, 2 runs (spin-polarised): 36 s (7 atoms, 400 k-points, 7 steps) and 91 s (14 atoms, 200 k-points, 6 steps) on 16 vCPUs (Intel Xeon).", "r²SCAN single point with band energies, 2 runs (14 atoms, 200 k-points, spin-polarised): 33 s (bands at 29 k-points) and 80 s (bands at 120 k-points) on 16 vCPUs (Intel Xeon).", "r²SCAN single point with band energies (14 atoms, 75 k-points, bands at 12 k-points, spin-polarised): 74 s on 4 vCPUs (Intel Xeon).", "r²SCAN+SOC single point with band energies (14 atoms, 75 k-points, bands at 12 k-points): 2.0 min on 16 vCPUs (Intel Xeon).", "Together these used 2.4 vCPU-hours."]}}